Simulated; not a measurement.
{"formula": "HoMoO4Br", "space_group": "P-1", "property": "large polarons", "method": {"name": "r²SCAN, by Fröhlich's model and Feynman's solution of it, from the band masses, the Born charges and the vibrations at Γ", "program": "our DFT code", "known_error": "In our tests on six simple semiconductors and halides, the electrons' coupling lay within 20% of the value that follows from measurements in five (listed by Devreese, arXiv:cond-mat/0004497) and was half of it in CuCl (whose measured phonon we took from memory), and holes, edges of d or f bands and compounds of Pb, Bi or Po weren't tested; none of those tests used our PAW files with 4f in the core."}, "notes": ["Spin–orbit coupling is left out. Where an edge is made of the levels of Br, other than s levels, it can change that carrier's mass severalfold, and the other values change with the mass.", "With 4f held in the core, the band edges are those of the other electrons, and the real crystal may have a 4f level between them.", "Masses are in electron masses, at the polar phonons' energy from each band edge, and α is the Fröhlich coupling. The model leaves out short-range forces, which can trap a carrier whatever its α.", "Here k is in the reciprocal vectors of the cell that is given.", "The remaining notes are on the crystal's structure and ground state.", "Ho is calculated as trivalent, with its 4f electrons held in the core, so their moment and levels are left out. Its PAW file is pslibrary's, regenerated with an added f projector that was set by agreement with VASP.", "The gap in r²SCAN is usually too narrow, but the 4f levels that are left out, above all Pr's and Tb's, can really lie inside a wide gap, and make the real one narrower still."], "caution": "The crystal's structure or ground state is in some doubt; see the notes after the results.", "structure": {"cell": {"a": 6.91, "b": 7.196, "c": 10.786, "alpha": 102.96, "beta": 107.88, "gamma": 94.94}, "sites": [["Ho", "2i", 0.1207, 0.337, 0.2339], ["Ho", "2i", 0.1641, 0.1033, 0.7317], ["Mo", "2i", 0.2258, 0.8166, 0.1335], ["Mo", "2i", 0.2714, 0.5864, 0.6264], ["O", "2i", 0.0913, 0.0103, 0.183], ["O", "2i", 0.1439, 0.6321, 0.1988], ["O", "2i", 0.1562, 0.7801, 0.7024], ["O", "2i", 0.1566, 0.7356, 0.9581], ["O", "2i", 0.1669, 0.5045, 0.449], ["O", "2i", 0.2276, 0.3966, 0.6972], ["O", "2i", 0.4632, 0.3458, 0.3318], ["O", "2i", 0.5068, 0.112, 0.7956], ["Br", "2i", 0.2371, -0.0046, 0.4784], ["Br", "2i", 0.3141, 0.2817, 0.0178]], "relaxed_in": "r²SCAN", "starting_structure": "a calculated one from the Materials Project"}, "values": {"electron_frohlich_coupling": 4.34, "electron_polaron_binding_meV": 191, "electron_polaron_mass_m_e": 5.4, "hole_frohlich_coupling": 7.27, "hole_polaron_binding_meV": null, "hole_polaron_mass_m_e": null, "mean_longitudinal_polar_phonon_meV": 41}, "ground_state": {"method": "r²SCAN", "program": "our DFT code", "energy_above_hull_meV_per_atom": 0, "magnetic_order_without_4f_moments": "none"}, "notes_on_the_results": {"notes": ["ε∞ is 3.78 and ε₀ is 10.1, and 1/ε∞ − 1/ε₀, as a mean over directions, is 0.165. The longitudinal polar modes that screen most lie between 18 and 120 meV. One mean stands for them only roughly.", "Electrons, at the zone-boundary point k = (0.5, 0, −0.5): the conductivity mass is 1.8, and α uses ⟨√m⟩² = 1.8. Summed over the polar modes, α is 4.34, and with a mean phonon of 41 meV the length √(ħ/2mω) is 7.3 Å. The polaron is bound by 191 meV, and its mass is 5.4.", "Holes, at the zone-boundary point k = (0, 0.5, −0.5): the conductivity mass is 1.2, and α uses ⟨√m⟩² = 4.8. Summed over the polar modes, α is 7.27, and with a mean phonon of 41 meV the length √(ħ/2mω) is 4.4 Å. The polaron is bound by 350 meV, and its mass is 220. With the band's anisotropy, the coupling adds to the polaron's mass, to first order, as α = 15.65 would in a round band. By direction and band, the masses run from about 0.39 to 290 or more, so one mass stands for them only roughly. The polaron's binding and mass count as no value, since so strongly coupled a carrier may well trap itself and hop, which a large polaron's model doesn't describe. Many carriers would lie further from the edge than the band was followed, so the conductivity mass and the polaron's mass are rough.", "Each band within 0.12 eV of an edge is calculated out to 0.4 Å⁻¹ from it, and interpolated smoothly between the calculated directions. The conductivity mass is from the carriers' mean squared speed in those bands, by Boltzmann's weights. Their kT is set to two fifths of the phonons' energy, so that a parabolic band's current would be carried at that energy.", "For the coupling and the range of masses, a band is taken as a parabola in each direction, which understates α and the polaron's mass where it flattens further out. Where it doesn't reach the phonons' energy, the parabola is fitted where it comes nearest to that, and is rough. In the coupling, a split-off band counts by its Boltzmann factor at 300 K, or is left out if it's over 0.04 eV away and flat in some direction. A polaron's mass is the conductivity mass times the factor that Feynman's whole solution gives for the ellipsoid that best fits its band.", "The remaining notes are on the crystal's structure and ground state.", "Learned potentials relaxed some other structures of this formula and put them higher, and DFT didn't calculate them, so one may still be lower."]}, "run_times": {"this_property": ["Our DFT code, r²SCAN DFPT Γ-point phonons, permittivity and Born charges with their ground state (28 atoms, 40 k-points, 96-point k-mesh for the field's response in a reduced basis): 73 min on 16 vCPUs (Intel Xeon).", "Our DFT code, r²SCAN single point with band energies, 2 runs (28 atoms, 24 k-points, bands at 189 k-points): 98 to 99 s each on 16 vCPUs (Intel Xeon).", "Our DFT code, r²SCAN single point with band energies (28 atoms, 24 k-points, bands at 190 k-points): 75 s on 16 vCPUs (Intel Xeon).", "Together these used 21 vCPU-hours."]}}